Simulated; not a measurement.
{"formula": "UIBr3", "space_group": "C2/m", "property": "magnetic ground state among collinear orders", "method": {"name": "r²SCAN+rVV10", "program": "dft", "known_error": "On compounds of Ce, Yb and the actinides in our tests, it told rightly whether a magnet has a net moment or is an antiferromagnet in 29 of 41, and gave moments to 30 of 43 that have no magnetic order. Its competing phases and elements may have used any of our builds. Put on one zero, their energies agreed within 0.13 meV per atom in nine of ten, but about one magnetic run in fifty ended in another state."}, "notes": ["The moments are spins alone, and a site's is that within a sphere whose radius is about 0.4 of its atom's shortest bond.", "A label such as Br1 counts that element's sites, in the structure's order.", "The values with spin–orbit coupling rest on a further run, with no atom moved and the spins started along c. All the others leave it out. A small change in an actinide's spin doesn't show that the coupling matters little.", "A partly filled 5f shell has several states in r²SCAN, and a calculation can end in one that is up to 0.1 eV per atom above the lowest, with another gap and another ranking of the magnetic orders.", "The moments on uranium are the spins alone, without the orbital moment, which opposes the spin and is usually as large or larger. The real moments on uranium, and their order, may be quite different, or they may vanish.", "r²SCAN puts the filled 5f levels of uranium too high and the empty ones too low, so the real gap may be much wider than r²SCAN's, as it was by 1.5 to 2 eV in our tests of three dioxides.", "With spin–orbit coupling a gap in r²SCAN+rVV10 is usually too narrow, so it needn't be nearer the real one than the gap without."], "caution": "Some of these results are doubtful; see the notes after them.", "structure": {"cell": {"a": 11.52, "b": 8.798, "c": 7.28, "beta": 95.61}, "sites": [["U", "4i", 0.2026, 0, 0.4329], ["I", "4i", 0.0654, 0, 0.767], ["Br", "4i", 0.3365, 0, 0.1562], ["Br", "8j", 0.1371, 0.3074, 0.3378]], "relaxed_in": "r²SCAN+rVV10", "starting_structure": "a calculated one, made by putting other elements into a structure from the Materials Project or the Crystallography Open Database and relaxing it with the learned potential PET-OMat"}, "values": {"magnetic_order": "antiferromagnetic", "kind_of_order_is_decided_in_this_method": true, "net_moment_μB_per_formula_unit": 0.0, "site_moments_μB": {"U": [1.95, -1.95], "I": [0.05, -0.05], "Br1": [0.06, -0.06]}, "with_spin_orbit": {"sizes_of_spin_moments_μB": {"U": 1.84}}, "without_it_on_the_same_k_points": {"sizes_of_spin_moments_μB": {"U": 1.95}}, "list_of_orders": [{"order": "the ground state's order (spins opposed in none of the U–U pairs at 4.61 Å, none at 4.86 Å, none at 7.25 Å and all at 7.28 Å)", "energy_meV_per_magnetic_atom": -1.0}, {"order": "spins opposed in half of the U–U pairs at 4.61 Å, none at 4.86 Å, half at 7.25 Å and all at 7.28 Å", "energy_meV_per_magnetic_atom": -0.3}, {"order": "parallel spins", "energy_meV_per_magnetic_atom": 0}, {"order": "spins opposed in half of the U–U pairs at 4.61 Å, none at 4.86 Å, half at 7.25 Å and none at 7.28 Å", "energy_meV_per_magnetic_atom": 0.6}, {"order": "spins opposed in all of the U–U pairs at 4.61 Å, none at 4.86 Å, all at 7.25 Å and all at 7.28 Å", "energy_meV_per_magnetic_atom": 0.6}]}, "ground_state": {"method": "r²SCAN+rVV10", "program": "dft", "energy_above_hull_meV_per_atom": 4}, "notes_on_the_results": {"notes": ["By their coarse meshes of k-points, the list's energies can be several meV off.", "Spins are parallel out to 7.25 Å, and opposed in all of the U–U pairs at 7.28 Å and in all at 7.47 Å. The spins form (001) layers 1.0 to 6.3 Å apart, two up and two down.", "This is the lowest state found from 18 collinear starts. The list's distances and energies, per U, are from rougher runs with fewer k-points, on the structure relaxed from parallel spins. With the full k-points, and relaxed only where that promised a gain, this state lies 1.1 meV per U below parallel spins. Relaxing this order promised next to no gain, so its structure is the one to which the parallel start relaxed. The list leaves out further states, from +1.5 up."]}}